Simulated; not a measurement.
{"formula": "Li2La2O2TeSe", "space_group": "P4mm", "property": "spin–orbit splittings at the band edges", "method": {"name": "r²SCAN with spin–orbit coupling", "program": "dft", "known_error": "In our tests on 11 semiconductors with no atom heavier than tellurium, r²SCAN's split-off energies were typically 5% under the measured ones (in Carrier and Wei, arXiv:cond-mat/0403409), while its gaps are usually too narrow, and its spin splittings have had only one test against measurement (Sakano et al., arXiv:1205.3005)."}, "notes": ["The bands, and so the gap, were made self-consistent with spin–orbit coupling, with no atom moved.", "The remaining notes are on the crystal's structure and ground state.", "The gap in r²SCAN is typically 20 to 30% too narrow, by our tests.", "With spin–orbit coupling a gap in r²SCAN is usually too narrow, so it needn't be nearer the real one than the gap without."], "structure": {"cell": {"a": 4.161, "c": 9.403}, "sites": [["Li", "2c", 0.5, 0, 0], ["La", "1a", 0, 0, 0.3524], ["La", "1b", 0.5, 0.5, 0.6045], ["O", "2c", 0.5, 0, 0.4778], ["Te", "1a", 0, 0, 0.8108], ["Se", "1b", 0.5, 0.5, 0.1614]], "relaxed_in": "r²SCAN", "starting_structure": "a calculated one from the Open Quantum Materials Database"}, "values": {"r²SCAN_gap_without_the_coupling_eV": 2.77, "r²SCAN_gap_with_the_coupling_eV": 2.54, "valence_top_at": "Γ", "conduction_bottom_at": "Γ", "valence_spin_splitting_meV": 0, "valence_spin_splitting_coefficient_α_eV_Å": "under 0.05", "conduction_spin_splitting_meV": 0, "conduction_spin_splitting_coefficient_α_eV_Å": 0.1}, "ground_state": {"method": "r²SCAN", "program": "dft", "energy_above_hull_meV_per_atom": 6, "magnetic_order": "none"}, "notes_on_the_results": {"notes": ["Without the coupling, neither edge is a threefold level that lies clear of the other bands, so no split-off energy is given.", "Spins at the valence edge: the band's two branches lie within 1 meV of each other. Near Γ they have no splitting that is linear in k, or one with a coefficient under 0.05 eV Å. The fit gives about 0.007, which is too small to be resolved here.", "Spins at the conduction edge: the band's two branches lie within 1 meV of each other. Near Γ they part by 2αk, with a linear coefficient α of 0.10 eV Å across [0 0 1] and next to nothing along it. The spins circle round the point at right angles to k, in Rashba's pattern. Their component along any one axis makes up at most 50% of their squared length, with each direction of k weighted by its splitting squared. Rashba's pattern makes up 100% of the spins' squared length, with the same weights."]}, "run_times": {"this_property": ["r²SCAN+SOC single point with band energies (8 atoms, 64 k-points, with a search for the band edges over many further k-points): 19 s on 16 vCPUs (AMD EPYC)."]}}